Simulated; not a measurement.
{"formula": "Ba8MgIn2", "space_group": "C2/m", "property": "plasma frequency and Fermi velocity", "method": {"name": "r²SCAN", "program": "The DFT code and BoltzTraP2 26.3.1", "known_error": "In our tests on 28 metals, its plasma frequencies missed the measured ones by 13% in the median and were mostly too high, most of all in the magnets Fe and FeSn, at 1.7 and 2.6 times the measured."}, "notes": ["BoltzTraP2 interpolated the bands from 304 irreducible k-points. The sums over the Fermi surface are at 300 K, without spin–orbit coupling. The plasma frequency is Drude's, unscreened. All electrons are taken to have one mean free path λ, which isn't calculated. Correlations that make electrons heavier are left out.", "These are the figures of the magnetic order that is given, and can change much with that order."], "caution": "The crystal's structure or ground state is in some doubt; see the notes after the results.", "values": {"plasma_frequency_eV": 1.43, "rms_fermi_velocity_1e5_m_per_s": 2.34, "resistivity_times_mean_free_path_1e-16_ohm_m2": 60.1, "lowest_plasma_frequency_eV": 1.1, "highest_plasma_frequency_eV": 1.87, "resistivity_times_mean_free_path_along_best_axis_1e-16_ohm_m2": 37.5, "resistivity_times_mean_free_path_along_worst_axis_1e-16_ohm_m2": 93.6, "spin_polarisation_of_current_percent": 7}, "structure": {"cell": {"a": 21.628, "b": 6.084, "c": 8.626, "beta": 109.41}, "sites": [["Ba", "4i", 0.102, 0, 0.4555], ["Ba", "4i", 0.1698, 0, 0.9588], ["Ba", "4i", 0.301, 0, 0.6986], ["Ba", "4i", 0.4687, 0, 0.2185], ["Mg", "2a", 0, 0, 0], ["In", "4i", 0.3158, 0, 0.303]], "relaxed_in": "r²SCAN", "starting_structure": "a calculated one from the Alexandria database"}, "ground_state": {"method": "r²SCAN", "program": "dft", "energy_above_hull_meV_per_atom": 9, "magnetic_order": "ferrimagnetic", "kind_of_order_is_decided_in_this_method": false}, "notes_on_the_results": {"notes": ["The plasma frequency is 1.87 eV along b, 1.20 at 5° from the normal to the ab plane and 1.10 at 5° from a, with a root mean square of 1.43.", "The resistivity times λ is 37.5 × 10⁻¹⁶ Ω m² along b, 79.5 at 8° from the normal to the ab plane and 93.6 at 8° from a, with a harmonic mean of 60.1.", "The mean plasma frequency is 1.05 eV for the majority spin and 0.98 eV for the minority spin, which add in squares. In these sums the two spins have 0.45 and 0.25 states per eV and atom, with root-mean-square velocities of 2.13 and 2.67 × 10⁵ m/s. With one relaxation time, the current's spin polarisation is 7%, in favour of the majority spin.", "The remaining notes are on the crystal's structure and ground state.", "The magnetic order is undecided, since a rougher run with opposed spins, which are slight within the atomic spheres, ended near or below parallel spins and wasn't followed up. DFT often gives a metal weak moments that the real one lacks, so this one's may not be real."]}, "run_times": {"this_property": ["r²SCAN single point with band energies, 5 runs (11 atoms, 200 k-points, spin-polarised): from 63 s (bands at 50 k-points) to 1.8 min (bands at 320 k-points) on 16 vCPUs (AMD EPYC), summing to 7.2 min.", "BoltzTraP2, band interpolation and Boltzmann transport, 3 runs (11 atoms, 16 bands): from 3 s (124 irreducible k-points) to 4 s (50 irreducible k-points) on 4 vCPUs (AMD EPYC), summing to 10 s.", "Together these used 1.9 vCPU-hours."]}}